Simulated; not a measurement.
{"formula": "TaS2", "space_group": "P6_3/mmc", "property": "Bader charges", "method": {"name": "r²SCAN+rVV10, with Bader's analysis of the density", "program": "our DFT code", "known_error": "In our tests on over 100 crystals, our DFT code's and VASP's mean charges of an element differed by 0.01 e in the median, and by about 0.3 e at most, in perchlorates, where our DFT code's match a calculation with all the electrons."}, "notes": ["Sites are numbered by element in the order of the structure's list, and are given only where an element's atoms differ by 0.05 e or more.", "A Bader charge is not an oxidation state: in a salt it's usually smaller, and in an alloy it also counts how the atoms share the space.", "Our own script averages the atoms' charges, and gives any maximum of the density on a bond between two like atoms of a non-metal or metalloid to those atoms.", "Electrons between the atoms, as in an electride, count as an atom's unless the density has a maximum there.", "The values leave out spin–orbit coupling.", "The remaining notes are on the crystal's structure and ground state.", "r²SCAN+rVV10 can give a metal moments that are too large, or that the real one lacks, and can choose the wrong order."], "caution": "The crystal's structure or ground state is in some doubt; see the notes after the results.", "structure": {"cell": {"a": 3.344, "c": 23.962}, "sites": [["Ta", "2a", 0, 0, 0], ["Ta", "2b", 0, 0, 0.25], ["S", "4f", "1/3", "2/3", 0.0637], ["S", "4f", "1/3", "2/3", 0.6854]], "relaxed_in": "r²SCAN+rVV10", "starting_structure": "a calculated one from the Materials Cloud three-dimensional crystals database, as copied in the data set Massive Atomic Diversity"}, "values": {"mean_charges_e": {"Ta": 1.91, "S": -0.95}, "charges_of_unlike_sites_e": {"Ta1": 1.97, "Ta2": 1.85}, "mean_basin_volumes_Å3": {"Ta": 12.4, "S": 22.8}}, "ground_state": {"method": "r²SCAN+rVV10", "program": "our DFT code", "energy_above_hull_meV_per_atom": 0, "magnetic_order": "antiferromagnetic"}, "notes_on_the_results": {"notes": ["The remaining notes are on the crystal's structure and ground state.", "In its magnetic order, a distortion shifts atoms by up to 0.01 Å, which is averaged out in the structure that is given."]}, "run_times": {"this_property": ["Our DFT code, r²SCAN+rVV10 single point with Bader charges (48 atoms, 256 k-points, spin-polarised): 6.0 min on 16 vCPUs (AMD EPYC)."]}}